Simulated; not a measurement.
{"formula": "SnGeS3", "space_group": "P2_1/c", "property": "relaxed structure and ground state", "method": {"name": "r²SCAN+D3", "program": "dft", "in_general": "The crystal is relaxed with density functional theory in a plane-wave PAW code, using r²SCAN+D3, with spin. That is r²SCAN, a meta-GGA functional, with the D3(BJ) correction for dispersion forces. DFT starts from a learned potential's guess (PET-MAD or PET-OMat) where that lies near the starting structure, and from the starting structure too where the guess goes far. A few collinear magnetic orders are tried wherever a moment survives, and the relaxation keeps the starting symmetry unless such an order lowers it. All this is at 0 K, for perfectly ordered crystals, without zero-point energy, spin–orbit coupling or a Hubbard U. D3 adds an attraction between pairs of atoms, whose strength goes by their elements and their numbers of neighbours. It is used with Becke–Johnson damping and without its three-body term. D4 has one, but its pair terms differ too, since they depend on charges and have other fitted numbers. In the binding between layers, chains or molecules, that difference outweighed the triples in about half of 38 crystals that we compared. For some elements the pairs' strength can change abruptly with the number of neighbours, which put steps of up to 75 meV per atom in the energies of their measured crystals as we scaled the cells. Such steps turned up with Cr, Mn, Fe, Co, Ni, Ge, Mo, Tc, Ru, Pd, In, Sn, W, Re, Tl and Pb, though seldom with some of them."}, "notes": ["The dispersion term of r²SCAN+D3 can change abruptly with an atom's number of neighbours. As we scaled measured crystals' cells, this put steps of up to 5 meV per atom in the energies of some with Ge, and of up to 6 meV per atom in the energies of some with Sn. We didn't check this crystal or its elements' references for such a step. One could make its cell and energy wrong."], "values": {"volume_Å3_per_atom": 24.73, "density_g_per_cm3": 3.86, "formation_energy_eV_per_atom": -0.452, "band_gap_eV": 1.71, "least_direct_gap_eV": 1.86, "magnetic_order": "none"}, "structure": {"cell": {"a": 7.334, "b": 10.232, "c": 6.837, "beta": 105.45}, "sites": [["Sn", "4e", 0.1242, 0.0755, 0.2782], ["Ge", "4e", 0.3171, 0.7123, 0.4949], ["S", "4e", 0.0547, 0.6732, 0.9154], ["S", "4e", 0.2216, 0.5097, 0.4193], ["S", "4e", 0.49, 0.2192, 0.6892]], "relaxed_in": "r²SCAN+D3", "starting_structure": "a measured one from the Crystallography Open Database", "before_relaxation": {"space_group": "P2_1/c", "cell": {"a": 7.27, "b": 10.197, "c": 6.846, "beta": 105.34}, "sites": [["Sn", "4e", 0.1247, 0.0815, 0.2738], ["Ge", "4e", 0.3189, 0.7084, 0.4967], ["S", "4e", 0.0519, 0.6783, 0.9191], ["S", "4e", 0.2241, 0.5054, 0.4132], ["S", "4e", 0.4874, 0.2158, 0.6856]]}}, "measured": ["Measured at an unlisted temperature: a = 7.270 Å, b = 10.197 Å, c = 6.846 Å and β = 105.34° (Sejkora et al., European Journal of Mineralogy, 2001; COD 9005509). The relaxed volume is 1.0% larger. In the measured cell, the relaxed fractional coordinates put every atom within 0.07 Å of its measured place."], "notes_on_the_results": {"notes": ["Relaxed SnGeS₃: space group P2_1/c, 20 atoms in the primitive cell, 24.73 Å³ per atom, 3.86 g/cm³", "Neighbours: Sn has 5 S at 2.62 to 3.03 Å [2 more S at 3.58 to 3.64 Å]. Ge has 4 S at 2.19 to 2.25 Å [GeS₄ tetrahedron, angles 102 to 120°]. S1 has 1 Ge at 2.19 Å and 3 Sn (1 at 2.80, 1 at 2.93 and 1 at 3.03 Å). S2 has 1 Ge at 2.21 Å and 2 Sn at 2.62 and 2.87 Å. S3 has 2 Ge at 2.24 and 2.25 Å (103° apart). The shortest Ge–Ge distance is 3.50 Å and Sn–Ge 3.56 Å.", "The strongest bonds, judged by their lengths, form layers, and the shortest contact between those is Sn–S at 3.58 Å.", "DFT ends in this structure both from the starting structure and from a learned potential's guess.", "Formation energy: −0.452 eV per atom, from grey Sn (space group Fd-3m), Ge (space group Fd-3m) and orthorhombic S₈ (space group Fddd).", "Magnetism: no moments survive from a start with parallel spins.", "Band gap (r²SCAN+D3): 1.71 eV, indirect, from the zone-boundary point k = (0.5, 0, 0) to a point near k = (0.08, 0, 0.02). The least direct gap is 1.86 eV, at the zone-boundary point k = (0.5, 0, 0). Here k is in the reciprocal axes of the conventional cell."]}, "run_times": {"this_calculation": ["r²SCAN+D3 single point, 2 runs (20 atoms, 20 k-points, spin-polarised): 35 to 36 s each on 4 vCPUs (Intel Xeon).", "r²SCAN+D3 relaxation, 3 runs (20 atoms): from 11 s (20 k-points, 11 steps) to 18 s (90 k-points, 2 steps) on 16 vCPUs (AMD EPYC), summing to 42 s.", "r²SCAN+D3 single point with band energies, 2 runs (20 atoms, 20 k-points): 5 s (bands at 23 k-points) and 8 s (bands at 65 k-points) on 16 vCPUs (AMD EPYC).", "r²SCAN+D3 single point with band energies (20 atoms, 20 k-points, bands at 10 k-points): 10 s on 4 vCPUs (AMD EPYC).", "s-dftd3, D3 dispersion energies at several volumes (20 atoms): 1 s on 4 vCPUs (AMD EPYC).", "Together these used 20 vCPU-minutes."]}}